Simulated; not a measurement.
{"formula": "Ti4Mo2Al3C3", "space_group": "C2/c", "property": "relaxed structure and formation energy", "method": {"name": "r²SCAN", "program": "dft", "known_error": "On alloys and other crystals with few anions or none in our tests, it missed measured formation enthalpies by 0.05 eV per atom and volumes by 1.5% on average. Its competing phases and elements may have used any of our builds. Put on one zero, their energies agreed within 0.13 meV per atom in nine of ten, but about one magnetic run in fifty ended in another state."}, "notes": ["A learned potential took the relaxation's first steps, and DFT finished it. No distortion of lower symmetry was looked for, except any that an order of spins or orbitals brings, so the crystal may be unstable against one.", "The hull is built from a list of measured and predicted phases of these elements, in the same method. Most of those were relaxed by a learned potential and then loosely by DFT, which in a few left the potential's cell as it was.", "In our tests the cohesive energies of 22 transition metals missed by 0.4 eV per atom on average, and a compound carries its elements' errors in proportion.", "The states at the Fermi level are averaged over about 0.1 eV.", "A label such as Ti1 counts that element's sites, in the structure's order.", "The formation energy is relative to ω-Ti (lower in r²SCAN than its usual form), bcc Mo, fcc Al and graphite.", "Our list of phases has no other structure of this formula, so none was compared."], "structure": {"cell": {"a": 9.048, "b": 5.233, "c": 13.967, "beta": 102.48}, "sites": [["Ti", "8f", 0.1123, 0.0819, 0.0883], ["Ti", "8f", 0.22, 0.085, 0.4118], ["Mo", "8f", 0.0573, 0.4148, 0.9165], ["Al", "4e", 0, 0.8977, 0.25], ["Al", "8f", 0.1574, 0.4263, 0.2495], ["C", "4c", 0.25, 0.25, 0], ["C", "8f", 0.0843, 0.2471, 0.5]], "relaxed_in": "r²SCAN", "before_relaxation": {"source": "a calculated one from the Open Quantum Materials Database", "space_group": "C2/c", "cell": {"a": 9.089, "b": 5.26, "c": 13.97, "beta": 102.53}, "sites": [["Ti", "8f", 0.1124, 0.081, 0.0886], ["Ti", "8f", 0.2198, 0.0848, 0.4115], ["Mo", "8f", 0.0575, 0.4151, 0.9165], ["Al", "4e", 0, 0.8983, 0.25], ["Al", "8f", 0.1582, 0.4241, 0.2495], ["C", "4c", 0.25, 0.25, 0], ["C", "8f", 0.0841, 0.2476, 0.5]]}}, "values": {"formation_energy_eV_per_atom": -0.66, "energy_above_hull_meV_per_atom": 53, "cohesive_energy_eV_per_atom": 5.96, "band_gap_eV": 0.0, "states_at_fermi_level_per_eV_per_atom": 0.34, "unenhanced_sommerfeld_coefficient_mJ_per_K2_per_mol_of_atoms": 0.8, "density_g_per_cm3": 5.15, "volume_Å3_per_atom": 13.45, "magnetic_order": "none", "dimensions_of_bonding": 3, "is_polar": false, "nearest_neighbours_Å": {"Mo–C": 2.07, "Ti–C": 2.1, "Mo–Al": 2.8}, "neighbours": {"Ti1 and Ti2": "3 C at 2.10 to 2.13 Å, 3 Al at 2.84 to 2.85 Å, 4 Mo at 2.92 to 3.04 Å and 5 Ti at 2.96 to 3.04 Å", "Mo": "3 C (1 at 2.07 and 2 at 2.10 Å), 3 Al (2 at 2.80 and 1 at 2.81 Å), 1 Mo at 2.89 Å and 8 Ti at 2.92 to 3.04 Å", "Al1 and Al2": "2 Mo at 2.80 to 2.81 Å, 4 Ti at 2.84 to 2.85 Å and 6 Al at 2.85 to 3.11 Å [anticuboctahedron]", "C1": "2 Mo at 2.07 Å and 4 Ti (2 at 2.12 and 2 at 2.13 Å) [CMo₂Ti₄ octahedron]", "C2": "4 Ti (2 at 2.10 and 2 at 2.12 Å) and 2 Mo at 2.10 Å [CTi₄Mo₂ octahedron]"}, "lowest_mixture_of_other_formulas": [{"formula": "Ti3AlC2", "space_group": "P6_3/mmc", "share_of_atoms": 0.333, "formation_energy_eV_per_atom": -0.883, "structure_is_from": "the Materials Project"}, {"formula": "Ti6C5", "space_group": "C2/m", "share_of_atoms": 0.306, "formation_energy_eV_per_atom": -0.984, "structure_is_from": "Alexandria"}, {"formula": "Mo3Al8", "space_group": "C2/m", "share_of_atoms": 0.218, "formation_energy_eV_per_atom": -0.372, "structure_is_from": "the Materials Project"}, {"formula": "Mo3Al", "space_group": "Pm-3n", "share_of_atoms": 0.143, "formation_energy_eV_per_atom": -0.257, "structure_is_from": "the Materials Project"}], "energy_above_that_mixture_meV_per_atom": 53}, "notes_on_the_results": {"notes": ["Through its 3 C, each Ti shares edges with 2 Ti and 1 Mo, and corners with 5 Ti (Ti–C–Ti 91 to 180°) and 4 Mo. Through its 3 C, Mo shares edges with 2 Ti and 1 Mo, and corners with 8 Ti and 1 Mo (Mo–C–Mo 180°). That count leaves out Al.", "No lower state came from starting with parallel or opposed spins."]}, "run_times": {"relaxation_and_ground_state": ["The learned potential PET-MAD, first guess at the structure, which DFT may not use (24 atoms): 16 s on 4 vCPUs (Intel Xeon).", "r²SCAN single point, 11 runs: from 9 s (24 atoms, 96 k-points, light settings) to 35 s (48 atoms, 48 k-points, spin-polarised, light settings) on 16 vCPUs, summing to 3.6 min.", "r²SCAN relaxation (24 atoms, 120 k-points, 5 steps): 19 s on 16 vCPUs (AMD EPYC).", "r²SCAN single point with band energies (24 atoms, 192 k-points, bands at 215 k-points): 28 s on 16 vCPUs (AMD EPYC).", "Together these used 71 vCPU-minutes."]}}